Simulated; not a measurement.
{"formula": "Sn3TeSeS", "space_group": "P2_1/m", "property": "Seebeck coefficient against doping and temperature", "of": {"carriers": "holes"}, "method": {"name": "Boltzmann equation at a constant relaxation time, on HSE06's bands with spin–orbit coupling, as our own script fitted them to its levels and r²SCAN's", "program": "The DFT code and BoltzTraP2 26.3.1", "known_error": "In our tests on 16 doped crystals with gaps under 1 eV in r²SCAN, it missed 66 measured coefficients by 20 μV/K in the median, and nine in ten by under 70. Our checks add no k-points between the lines that a note describes, so a value can occasionally be off by several times what they show, above all where many bands cross near an edge, as in a supercell."}, "notes": ["The undoped values hang on the gap, and the coefficient above all on the assumption that electrons and holes have the same relaxation time. At 300 K they hold only for a perfect crystal, since a real one's defects can outnumber so few carriers.", "Each mass is that of one parabolic band with as many holes and the same conductivity or Seebeck coefficient. Those are of the holes alone, and count the undoped crystal's own among them.", "The values without an axis are for grains of all orientations side by side. In so low a symmetry the axes are the conductivity's principal ones, which are found anew at each doping and temperature.", "While one sign of carrier conducts, the coefficient depends on how the relaxation time changes with energy, and not on its length. The second set of values has scattering in proportion to the density of states, which in doped crystals missed measurements by more, nearly always falling short, and sometimes had the wrong sign.", "The highest power factor is sought among the dopings of 10¹⁷ to 10²¹ per cm³ that give the coefficient the carriers' own sign, and leave the Fermi level within 0.5 eV of the gap.", "Doping only moves the Fermi level in the static crystal's bands, which is crude at 10²¹ per cm³. Phonon drag and polarons are left out, and whether the crystal can be so doped or so heated isn't calculated."], "caution": "Some of these results are doubtful; see the notes after them.", "values": {"net_doping_per_cm3": [1e+18, 1e+19, 1e+20, 1e+21], "seebeck_coefficient_microvolt_per_K": {"300 K": [445, 256, 104, 33], "600 K": [499, 364, 185, 63], "900 K": [-68, 348, 240, 92]}, "seebeck_coefficient_with_scattering_by_density_of_states_microvolt_per_K": {"300 K": [363, 171, 36, 20], "600 K": [256, 274, 102, 27], "900 K": [-299, 70, 154, 40]}, "seebeck_coefficient_by_axis_microvolt_per_K": {"best conducting": {"300 K": [440, 251, 102, 37], "600 K": [527, 364, 187, 67], "900 K": [106, 388, 244, 94]}, "second": {"300 K": [442, 252, 98, 24], "600 K": [483, 353, 172, 53], "900 K": [-106, 323, 224, 82]}, "third": {"300 K": [531, 334, 140, 36], "600 K": [370, 405, 213, 60], "900 K": [-309, 204, 260, 99]}}, "conductivity_over_relaxation_time_1e18_per_ohm_m_s": {"300 K": [0.098, 0.93, 6.8, 30], "600 K": [0.067, 0.61, 5.2, 29], "900 K": [0.28, 0.51, 4.2, 27]}, "conductivity_over_relaxation_time_by_axis_1e18_per_ohm_m_s": {"best conducting": {"300 K": [0.18, 1.7, 12, 59], "600 K": [0.12, 1.1, 9.5, 57], "900 K": [0.37, 0.91, 7.8, 53]}, "second": {"300 K": [0.095, 0.9, 6.5, 21], "600 K": [0.062, 0.56, 4.7, 21], "900 K": [0.27, 0.45, 3.5, 20]}, "third": {"300 K": [0.014, 0.15, 1.7, 11], "600 K": [0.019, 0.15, 1.5, 10], "900 K": [0.22, 0.18, 1.3, 9.6]}}, "undoped_seebeck_coefficient_microvolt_per_K": {"300 K": -174, "600 K": -180, "900 K": -164}, "undoped_seebeck_coefficient_with_scattering_by_density_of_states_microvolt_per_K": {"300 K": -674, "600 K": -429, "900 K": -312}, "undoped_seebeck_coefficient_by_axis_microvolt_per_K": {"best conducting": {"300 K": 205, "600 K": 30, "900 K": -7}, "second": {"300 K": -204, "600 K": -211, "900 K": -197}, "third": {"300 K": -856, "600 K": -457, "900 K": -341}}, "undoped_conductivity_over_relaxation_time_1e18_per_ohm_m_s": {"300 K": 5.9e-05, "600 K": 0.03, "900 K": 0.31}, "undoped_conductivity_over_relaxation_time_by_axis_1e18_per_ohm_m_s": {"best conducting": {"300 K": 7.7e-05, "600 K": 0.037, "900 K": 0.37}, "second": {"300 K": 5.9e-05, "600 K": 0.03, "900 K": 0.3}, "third": {"300 K": 4e-05, "600 K": 0.024, "900 K": 0.27}}, "undoped_carriers_of_each_sign_per_cm3": {"300 K": 240000000000000.0, "600 K": 1.5e+17, "900 K": 1.8e+18}, "fermi_level_below_the_valence_band_top_eV": {"300 K": [-0.07, -0.01, 0.08, 0.27], "600 K": [-0.21, -0.09, 0.04, 0.26], "900 K": [-0.32, -0.2, -0.02, 0.25]}, "conductivity_mass_in_electron_masses": {"300 K": [0.29, 0.3, 0.41, 0.92], "600 K": [0.45, 0.46, 0.54, 0.96], "900 K": [0.61, 0.62, 0.67, 1.0]}, "seebeck_mass_in_electron_masses": {"300 K": [0.69, 0.71, 0.81, 1.1], "600 K": [0.85, 0.85, 0.91, 1.1], "900 K": [0.95, 0.95, 0.98, 1.1]}, "highest_power_factor_over_relaxation_time_1e10_W_per_m_K2_s": {"300 K": 8.1, "600 K": 18, "900 K": 29}, "doping_at_that_power_factor_per_cm3": {"300 K": 5e+19, "600 K": 2e+20, "900 K": 3e+20}, "seebeck_coefficient_at_that_power_factor_microvolt_per_K": {"300 K": 148, "600 K": 157, "900 K": 159}, "gap_of_these_bands_eV": 0.54}, "structure": {"cell": {"a": 8.571, "b": 4.185, "c": 9.903, "beta": 106.61}, "sites": [["Sn", "2e", 0.0357, 0.25, 0.2821], ["Sn", "2e", 0.2833, 0.25, 0.9641], ["Sn", "2e", 0.5888, 0.25, 0.4051], ["Te", "2e", 0.7488, 0.25, 0.7776], ["Se", "2e", 0.1882, 0.25, 0.5662], ["S", "2e", 0.5789, 0.25, 0.137]], "relaxed_in": "r²SCAN+rVV10", "starting_structure": "a calculated one from the Alexandria database"}, "ground_state": {"method": "r²SCAN+rVV10", "program": "dft", "energy_above_hull_meV_per_atom": 41, "magnetic_order": "none"}, "notes_on_the_results": {"notes": ["The bands are r²SCAN's, corrected by a fit to HSE06's own levels at 36 k-points. Near the edges the fit misses a point that is left out of it by about 4 meV, on average.", "The bands have a gap of 0.54 eV. HSE06 was made self-consistent on a thin k-mesh, which can widen a narrow gap by about 0.05 eV.", "Within 0.3 eV of their top, the valence bands have maxima at Γ (one valley), at a point near k = (0.29, 0, −0.54) (2 valleys, 0.04 eV lower), at Γ (one valley, 0.15 eV lower) and at the zone-boundary point k = (0, 0, 0.5) (one valley, 0.16 eV lower). Here k is in the reciprocal axes of the conventional cell. Valleys with a barrier of under 15 meV between them count as one. Where two bands cross, the interpolation can make the crossing look like a valley.", "The sums count the calculated bands' states within 1.2 eV of the band edges, with BoltzTraP2's limit on the Fermi function's argument (fd._FD_XMAX) set to 60. For the second set, our script finds the mean squared velocity at each energy in bins of 0.005 meV, on up to eight randomly shifted k-meshes.", "BoltzTraP2 interpolated the bands from 1,045 k-points that symmetry leaves distinct, and misses further points near the edges by about 1 meV. The crystal's lattice planes lie up to 9.5 Å apart, so each k-point near a band edge was put on a line of 12 across the zone, at right angles to those planes. As a check, the sums were repeated with lines of half as many, and with a Fourier series that is smoother from one line to the next, each time with other random shifts. That changes the given tables of Seebeck coefficients and conductivities by 2% or less, with a coefficient's size taken as at least 86 μV/K and at most 500.", "The undoped crystal's own electrons and holes change the coefficient by 10 μV/K or more up to 10¹⁸ per cm³ at 600 K and up to 10¹⁹ at 900 K, and the second set's often at heavier doping and lower temperature too. Those values, of which some even have their sign reversed, hang on the gap, and on giving electrons and holes the same relaxation time.", "The remaining notes are on the crystal's structure and ground state.", "In r²SCAN+rVV10, a gap as narrow as this crystal's is often half the real one, or less."]}, "run_times": {"this_property": ["r²SCAN single point, 2 runs (12 atoms): 10 s (30 k-points) and 18 s (120 k-points) on 4 vCPUs (AMD EPYC).", "r²SCAN single point with band energies (12 atoms, 72 k-points, bands at 137 k-points): 17 s on 16 vCPUs (AMD EPYC).", "r²SCAN single point with band energies, 2 runs (12 atoms, 72 k-points): 19 s (bands at 24 k-points) and 19 s (bands at 8 k-points) on 4 vCPUs (AMD EPYC).", "r²SCAN+SOC single point with band energies, 9 runs (12 atoms, 60 k-points): from 21 s (bands at 20 k-points) to 81 s (bands at 82 k-points) on 16 vCPUs, summing to 7.1 min.", "Gaussian-process model of a hybrid's correction to the bands, 3 runs: 1 to 2 s each on 4 vCPUs (AMD EPYC), summing to 5 s.", "HSE06+SOC single point with band energies, 3 runs (12 atoms, 12 k-points, light settings): from 84 s (bands at 9 k-points) to 2.2 min (bands at 12 k-points) on 32 vCPUs (Intel Xeon), summing to 5.5 min.", "r²SCAN+SOC single point with band energies, 7 runs (12 atoms, 60 k-points): from 56 s to 1.8 min (both of those: bands at 94 k-points) on 16 vCPUs (Intel Xeon), summing to 9.0 min.", "BoltzTraP2, band interpolation and Boltzmann transport, 3 runs (12 atoms, 9 bands): from 28 s (1,045 irreducible k-points) to 44 s (819 irreducible k-points) on 4 vCPUs (AMD EPYC), summing to 1.9 min.", "BoltzTraP2, band interpolation and search for valleys (12 atoms, 9 bands, 394 irreducible k-points): 19 s on 4 vCPUs (AMD EPYC).", "Together these used 7.5 vCPU-hours."]}}